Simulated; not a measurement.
{"formula": "Sm3NiGaS7", "space_group": "P6_3", "property": "magnetic ground state among collinear orders", "method": {"name": "r²SCAN", "program": "our DFT code", "known_error": "On insulators without a U in our tests, it told rightly whether a magnet has a net moment or is an antiferromagnet in 124 of 135, missed measured ordered moments by 0.4 μB on average, and gave an order to 9 of 22 that really have none. Its competing phases and elements may have used one too. Put on one zero, their energies agreed within 0.13 meV per atom in nine of ten, but about one magnetic run in fifty ended in another state."}, "notes": ["The moments are spins alone, and a site's is that within a sphere whose radius is about 0.4 of its atom's shortest bond.", "Sm is calculated as trivalent, with its 4f electrons held in the core, so their moment and levels are left out. Its PAW file is pslibrary's, regenerated with an added f projector that was set by agreement with VASP.", "Sm's empty 4f level may really lie below the conduction band, and narrow the gap."], "caution": "Some of these results are doubtful; see the notes after them.", "structure": {"cell": {"a": 9.746, "c": 6.188}, "sites": [["Sm", "6c", 0.1566, 0.376, 0], ["Ni", "2a", 0, 0, 0.1732], ["Ga", "2b", "1/3", "2/3", 0.5755], ["S", "2b", "1/3", "2/3", 0.2132], ["S", "6c", 0.0896, 0.5671, 0.7262], ["S", "6c", 0.0984, 0.2288, 0.4121]], "relaxed_in": "r²SCAN", "starting_structure": "a calculated one from the Materials Project"}, "values": {"magnetic_order_without_4f_moments": "antiferromagnetic", "kind_of_order_is_decided_in_this_method": true, "net_moment_without_4f_moments_μB_per_formula_unit": 0.0, "site_moments_without_4f_moments_μB": {"Ni": [1.38, -1.38]}, "list_of_orders": [{"order": "spins opposed in all of the Ni–Ni pairs at 3.11 Å and 2/3 at 9.73 Å", "energy_meV_per_magnetic_atom": -26}, {"order": "the ground state's order (spins opposed in all of the Ni–Ni pairs at 3.11 Å and none at 9.73 Å)", "energy_meV_per_magnetic_atom": -26}, {"order": "spins opposed in half of the Ni–Ni pairs at 3.11 Å and none at 9.73 Å", "energy_meV_per_magnetic_atom": -13.0}, {"order": "spins opposed in half of the Ni–Ni pairs at 3.11 Å and 2/3 at 9.73 Å", "energy_meV_per_magnetic_atom": -12.9}, {"order": "parallel spins", "energy_meV_per_magnetic_atom": 0}]}, "ground_state": {"method": "r²SCAN", "program": "our DFT code", "energy_above_hull_meV_per_atom": 0}, "notes_on_the_results": {"notes": ["By their coarse meshes of k-points, the list's energies can be several meV off.", "Spins are opposed in all of the Ni–Ni pairs at 3.09 Å. The spins form alternating (001) layers, 3.1 Å apart.", "This is the lowest state found from seven collinear starts. The list's distances and energies, per Ni, are from rougher runs with fewer k-points, on the structure relaxed from parallel spins. With the two compared states relaxed and with the full k-points, this state lies 27 meV per Ni below parallel spins. The order that is lowest in the list has no final run to set against this one, so the pattern of the opposed spins is in doubt. The list leaves out further states, from −1.3 up.", "Without a U, the gap in r²SCAN of a compound with moments on an open d shell can be several times too narrow."]}}